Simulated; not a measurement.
{"material": "amorphous Y₀.₇Zr₀.₃O₁.₄₁N₀.₁₆ on Si", "family": "amorphous insulators on silicon, germanium and other cubic channels", "design": {"channel": "Si", "host": "Y", "guest": "Zr", "share": 0.3, "nitrogen": 0.1}, "what": "one cell of amorphous Y₀.₇Zr₀.₃O₁.₄₁N₀.₁₆", "formula": "Y28Zr12N6O57", "method": "Quenched from the melt with the learned potential PET-MAD, which also gave the vibrations, and relaxed with its cell in r²SCAN (our DFT code). The gap with vibrations is from one snapshot, so its difference from the gap at rest is noisy. A gap is at Γ. It passes over one filled level for every 20 anions, and up to as many empty ones that are spread over fewer than ten atoms. The optical permittivity is from r²SCAN in VASP.", "check_against_measurements": {"summary": "This method failed its check, against internal photoemission from one group on 12 channels and photoemission from seven groups on silicon. Between channels, a change in the insulator's conduction edge over the channel's valence edge was 0.68 eV off (root mean square), where 0.5 was allowed and predicting no change gives 0.70. A change of insulator was 0.69 eV off for electrons, against 0.64, and 0.87 for holes, against 0.92. Without silica, both were about twice as far off as predicting no change. Against internal photoemission, the conduction edges of insulators other than silica lay 0.5 eV too low on silicon, on average, and 0.5 eV too high on germanium. Barriers for holes were 0.7 eV too high on average, and Al₂O₃'s and HfO₂'s on silicon 0.9 to 2.3 eV too high. Nine of the alloy channels weren't compared, SiGe among them. The channel's gap, which the barrier for electrons subtracts, is unchecked, as are the density, the permittivity and the bonds.", "properties": {}}, "caveats": ["By our own rule, a cell is partly crystallised if its cations' strongest Bragg peak is over half a perfect crystal's. Glassy ones have 0.15 to 0.4 of it, and some lie between.", "The hybrid's gaps of these glasses can miss those of real films by about 2 eV either way. Silica's is 9.9 eV against a measured 8.9 (Afanas'ev and Stesmans, 2000)."], "quench_ps": 13.8, "partly_crystallised": false, "density_g_cm3": 5.001, "optical_permittivity_zz": 4.205, "gap_ev": {"r2scan": 3.538, "hse06": 4.435, "dielectric_dependent_pbe0": 5.085, "dielectric_dependent_pbe0_with_vibrations": 5.007}, "cations": {"Y": {"anions_around": 6.429, "median_bond_angstrom": 2.302}, "Zr": {"anions_around": 5.75, "median_bond_angstrom": 2.112}}, "largest_force_left_ev_angstrom": 0.025, "structure_from_learned_potential": {"lattice_angstrom": [[11.499, 0.0, 0.0], [0.0, 11.499, 0.0], [0.0, 0.0, 11.499]], "sites_fractional": [["O", 0.3496, 0.9197, 0.5603], ["O", 0.2368, 0.6938, 0.9861], ["O", 0.7115, 0.975, 0.2824], ["Zr", 0.9841, 0.2947, 0.1133], ["O", 0.0948, 0.8566, 0.544], ["O", 0.6956, 0.5081, 0.9832], ["Y", 0.314, 0.0863, 0.1724], ["O", 0.8173, 0.4968, 0.4869], ["O", 0.6909, 0.0304, 0.9747], ["Y", 0.0036, 0.5023, 0.4029], ["O", 0.8909, 0.0605, 0.1176], ["O", 0.213, 0.9345, 0.8086], ["Zr", 0.549, 0.4889, 0.6042], ["Y", 0.6384, 0.6133, 0.8367], ["O", 0.4199, 0.2134, 0.5869], ["Y", 0.441, 0.741, 0.5583], ["O", 0.4896, 0.5837, 0.4392], ["Y", 0.6735, 0.6531, 0.4203], ["O", 0.6986, 0.7473, 0.9868], ["Y", 0.5072, 0.1096, 0.9409], ["Y", 0.3846, 0.2785, 0.7644], ["Zr", 0.6904, 0.2616, 0.6584], ["Zr", 0.5371, 0.9322, 0.3012], ["N", 0.4091, 0.4682, 0.7126], ["O", 0.1674, 0.4769, 0.289], ["Y", 0.3485, 0.7934, 0.1214], ["O", 0.5818, 0.8229, 0.444], ["O", 0.3592, 0.2644, 0.2312], ["Zr", 0.4739, 0.0461, 0.5977], ["O", 0.5318, 0.8883, 0.6896], ["Y", 0.6013, 0.5933, 0.1212], ["O", 0.649, 0.0844, 0.6129], ["Y", 0.0969, 0.6218, 0.1556], ["O", 0.0902, 0.3488, 0.5034], ["Zr", 0.1358, 0.8296, 0.9353], ["N", 0.6035, 0.6549, 0.6336], ["O", 0.5695, 0.2687, 0.0407], ["Y", 0.7011, 0.1304, 0.1516], ["Y", 0.9555, 0.8048, 0.4251], ["O", 0.1801, 0.5497, 0.7584], ["Y", 0.1544, 0.7053, 0.649], ["Y", 0.4027, 0.3567, 0.0779], ["Y", 0.2349, 0.4413, 0.5975], ["Zr", 0.3399, 0.5736, 0.8503], ["O", 0.0355, 0.7774, 0.7963], ["Y", 0.8694, 0.7895, 0.9119], ["N", 0.4565, 0.8887, 0.952], ["O", 0.3312, 0.3902, 0.4345], ["Zr", 0.3852, 0.8915, 0.7941], ["Y", 0.7551, 0.3718, 0.3594], ["Y", 0.7043, 0.3401, 0.9165], ["Y", 0.2225, 0.9444, 0.4164], ["O", 0.29, 0.4288, 0.9382], ["O", 0.4385, 0.5082, 0.1955], ["O", 0.5183, 0.0628, 0.4231], ["O", 0.9348, 0.3524, 0.2802], ["O", 0.5722, 0.2388, 0.8032], ["O", 0.9862, 0.6592, 0.3038], ["O", 0.606, 0.3478, 0.5042], ["O", 0.5429, 0.7785, 0.1803], ["O", 0.3384, 0.7279, 0.7376], ["N", 0.0071, 0.7938, 0.0616], ["O", 0.9544, 0.4392, 0.7339], ["O", 0.0382, 0.4552, 0.0574], ["O", 0.2615, 0.6818, 0.243], ["O", 0.0346, 0.1119, 0.7249], ["Y", 0.4679, 0.2507, 0.3979], ["O", 0.8129, 0.7239, 0.5269], ["O", 0.0563, 0.9261, 0.3064], ["Zr", 0.3344, 0.5479, 0.338], ["Zr", 0.8534, 0.5599, 0.6478], ["O", 0.6952, 0.5343, 0.2731], ["O", 0.2117, 0.9395, 0.0773], ["O", 0.816, 0.2301, 0.7784], ["O", 0.8307, 0.9299, 0.791], ["O", 0.805, 0.6845, 0.7679], ["O", 0.1928, 0.2954, 0.7443], ["O", 0.014, 0.6068, 0.5656], ["O", 0.8589, 0.9499, 0.535], ["O", 0.1148, 0.1877, 0.175], ["O", 0.2599, 0.1178, 0.3751], ["Y", 0.7177, 0.8424, 0.6446], ["Y", 0.0966, 0.4173, 0.8741], ["O", 0.6633, 0.2174, 0.3142], ["O", 0.479, 0.6104, 0.9506], ["O", 0.3994, 0.0723, 0.7708], ["N", 0.6903, 0.4413, 0.7201], ["Y", 0.1802, 0.2841, 0.3374], ["O", 0.8222, 0.2371, 0.5287], ["Y", 0.8755, 0.1009, 0.9121], ["Y", 0.9906, 0.9422, 0.6849], ["Zr", 0.0286, 0.9601, 0.1368], ["Y", 0.9779, 0.2698, 0.6447], ["N", 0.516, 0.0297, 0.144], ["O", 0.2693, 0.6228, 0.5095], ["O", 0.0355, 0.2415, 0.9414], ["O", 0.821, 0.2604, 0.0459], ["Y", 0.7426, 0.0761, 0.446], ["O", 0.3326, 0.1813, 0.9819], ["O", 0.3533, 0.9115, 0.2805], ["Zr", 0.6035, 0.886, 0.041], ["Y", 0.1681, 0.1196, 0.8685], ["O", 0.0314, 0.9925, 0.9386]]}, "structure_after_r2scan": {"lattice_angstrom": [[11.479, 0.163, -0.037], [0.163, 11.696, -0.077], [-0.037, -0.077, 11.33]], "sites_fractional": [["O", 0.3483, 0.9223, 0.5631], ["O", 0.2372, 0.6936, 0.9861], ["O", 0.7156, 0.9731, 0.2893], ["Zr", 0.9837, 0.3025, 0.108], ["O", 0.0887, 0.8508, 0.5373], ["O", 0.6956, 0.5049, 0.9912], ["Y", 0.3182, 0.081, 0.1748], ["O", 0.8196, 0.4956, 0.4907], ["O", 0.6835, 0.0261, 0.9676], ["Y", 0.0001, 0.5043, 0.3947], ["O", 0.8779, 0.0401, 0.1079], ["O", 0.2084, 0.9353, 0.7999], ["Zr", 0.5481, 0.4924, 0.6075], ["Y", 0.6449, 0.6131, 0.8411], ["O", 0.4182, 0.2152, 0.5852], ["Y", 0.444, 0.743, 0.5544], ["O", 0.4921, 0.587, 0.4375], ["Y", 0.6807, 0.6472, 0.4269], ["O", 0.7013, 0.7489, 0.9821], ["Y", 0.5054, 0.1103, 0.9366], ["Y", 0.3808, 0.2873, 0.7644], ["Zr", 0.6884, 0.2657, 0.6621], ["Zr", 0.5431, 0.9277, 0.302], ["N", 0.4043, 0.4704, 0.7082], ["O", 0.1665, 0.48, 0.2883], ["Y", 0.3508, 0.7904, 0.1232], ["O", 0.5909, 0.8198, 0.4458], ["O", 0.357, 0.258, 0.2362], ["Zr", 0.4722, 0.0502, 0.5968], ["O", 0.5345, 0.8937, 0.6879], ["Y", 0.5967, 0.5889, 0.1273], ["O", 0.6446, 0.0914, 0.6157], ["Y", 0.0996, 0.6263, 0.1541], ["O", 0.0852, 0.3476, 0.4996], ["Zr", 0.141, 0.8328, 0.9341], ["N", 0.6047, 0.6564, 0.637], ["O", 0.568, 0.2631, 0.0452], ["Y", 0.6986, 0.1219, 0.1527], ["Y", 0.9458, 0.8177, 0.4129], ["O", 0.1796, 0.5563, 0.7643], ["Y", 0.1563, 0.7068, 0.6468], ["Y", 0.4002, 0.3499, 0.0825], ["Y", 0.2217, 0.4472, 0.5952], ["Zr", 0.342, 0.5763, 0.8502], ["O", 0.0378, 0.7807, 0.7954], ["Y", 0.8726, 0.7902, 0.9137], ["N", 0.4483, 0.8877, 0.9484], ["O", 0.3288, 0.3925, 0.436], ["Zr", 0.3824, 0.8947, 0.7851], ["Y", 0.7571, 0.3668, 0.3632], ["Y", 0.7008, 0.3385, 0.9234], ["Y", 0.2205, 0.9414, 0.4149], ["O", 0.3005, 0.4264, 0.9317], ["O", 0.4385, 0.5007, 0.1975], ["O", 0.5163, 0.0625, 0.4207], ["O", 0.934, 0.357, 0.2789], ["O", 0.5674, 0.2423, 0.8052], ["O", 0.9823, 0.6639, 0.3019], ["O", 0.605, 0.3518, 0.5055], ["O", 0.5459, 0.7781, 0.1774], ["O", 0.3389, 0.7298, 0.7353], ["N", 0.0138, 0.7985, 0.0599], ["O", 0.9565, 0.4375, 0.74], ["O", 0.0399, 0.4609, 0.0579], ["O", 0.2632, 0.6816, 0.2442], ["O", 0.035, 0.1109, 0.7186], ["Y", 0.4715, 0.2534, 0.4003], ["O", 0.8256, 0.7204, 0.5296], ["O", 0.0531, 0.9319, 0.305], ["Zr", 0.3332, 0.5473, 0.342], ["Zr", 0.8675, 0.5605, 0.6494], ["O", 0.6963, 0.5289, 0.2782], ["O", 0.2157, 0.937, 0.0798], ["O", 0.8146, 0.231, 0.7824], ["O", 0.8339, 0.9283, 0.7914], ["O", 0.8118, 0.6798, 0.7713], ["O", 0.1882, 0.2993, 0.7384], ["O", 0.0294, 0.5858, 0.5715], ["O", 0.8541, 0.9485, 0.5368], ["O", 0.1052, 0.1911, 0.1727], ["O", 0.2468, 0.1114, 0.3701], ["Y", 0.7198, 0.8391, 0.645], ["Y", 0.1019, 0.4207, 0.8752], ["O", 0.6643, 0.2157, 0.3169], ["O", 0.4808, 0.6145, 0.9521], ["O", 0.392, 0.0764, 0.7701], ["N", 0.6838, 0.439, 0.7267], ["Y", 0.1784, 0.2827, 0.3363], ["O", 0.8214, 0.2375, 0.5301], ["Y", 0.8716, 0.0967, 0.9113], ["Y", 0.9928, 0.9421, 0.6839], ["Zr", 0.0288, 0.9636, 0.1331], ["Y", 0.9796, 0.2708, 0.6468], ["N", 0.519, 0.0254, 0.1457], ["O", 0.2712, 0.6258, 0.5072], ["O", 0.0383, 0.2488, 0.9368], ["O", 0.8225, 0.2513, 0.049], ["Y", 0.7404, 0.0787, 0.4508], ["O", 0.3302, 0.1809, 0.9865], ["O", 0.3585, 0.9082, 0.2838], ["Zr", 0.5986, 0.8845, 0.0337], ["Y", 0.1699, 0.1218, 0.8632], ["O", 0.0384, 0.0004, 0.9392]]}, "run_times": ["r²SCAN and HSE06 on the channel's crystal in our DFT code (8 atoms): 26 s on 16 vCPUs (Intel Xeon).", "melt, quench and vibrations of the glass with PET-MAD, 6 runs (103 atoms): 880 to 2,681 s each on 4 vCPUs (AMD EPYC, Intel Xeon).", "r²SCAN relaxation of the glass in our DFT code, 6 runs (103 atoms): 172 to 468 s each on 16 vCPUs (AMD EPYC, Intel Xeon).", "levels of the glass in our DFT code, once with HSE06 and twice with dielectric-dependent PBE0, 6 runs (103 atoms): 331 to 553 s each on 16 vCPUs (AMD EPYC, Intel Xeon).", "melt and quench of the insulator on the channel with PET-MAD, 10 runs (214 atoms): 528 to 1,082 s each on 16 vCPUs (AMD EPYC, Intel Xeon).", "r²SCAN relaxation of the stack in our DFT code, 10 runs (214 atoms): 134 to 259 s each on 16 vCPUs (AMD EPYC, Intel Xeon)."]}